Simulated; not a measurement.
{"formula": "RhGe13Si17P", "space_group": "Pm", "property": "relaxed structure and formation energy", "method": {"name": "r²SCAN", "program": "dft", "known_error": "On alloys and other crystals with few anions or none in our tests, it missed measured formation enthalpies by 0.05 eV per atom and volumes by 1.5% on average. Its competing phases and elements may have used any of our builds. Put on one zero, their energies agreed within 0.13 meV per atom in nine of ten, but about one magnetic run in fifty ended in another state."}, "notes": ["A learned potential took the relaxation's first steps, and DFT finished it. No distortion of lower symmetry was looked for, except any that an order of spins or orbitals brings, so the crystal may be unstable against one.", "The hull is built from a list of measured and predicted phases of these elements, in the same method. Most of those were relaxed by a learned potential and then loosely by DFT, which in a few left the potential's cell as it was.", "In our tests the cohesive energies of 22 transition metals missed by 0.4 eV per atom on average, and a compound carries its elements' errors in proportion.", "The states at the Fermi level are averaged over about 0.1 eV.", "A label such as Ge1 counts that element's sites, in the structure's order.", "Our list of phases has no other structure of this formula, so none was compared."], "structure": {"cell": {"a": 5.528, "b": 3.922, "c": 30.869, "beta": 90.03}, "sites": [["Rh", "1a", -0.0056, 0, 0.0004], ["Ge", "1a", 0.0384, 0, 0.6248], ["Ge", "1a", 0.0408, 0, 0.8806], ["Ge", "1a", 0.0502, 0, 0.1184], ["Ge", "1a", 0.2876, 0, 0.4353], ["Ge", "1a", 0.2886, 0, 0.6905], ["Ge", "1b", 0.5373, 0.5, 0.1841], ["Ge", "1b", 0.5317, 0.5, 0.9408], ["Ge", "1b", 0.5493, 0.5, 0.4352], ["Ge", "1b", 0.5486, 0.5, 0.6893], ["Ge", "1b", 0.7887, 0.5, 0.1194], ["Ge", "1b", 0.7979, 0.5, 0.2482], ["Ge", "1b", 0.7987, 0.5, 0.5008], ["Ge", "1b", 0.799, 0.5, 0.7548], ["Si", "1a", 0.0397, 0, 0.3711], ["Si", "1a", 0.049, 0, 0.5002], ["Si", "1a", 0.0488, 0, 0.2471], ["Si", "1a", 0.0486, 0, 0.7553], ["Si", "1a", 0.2782, 0, 0.9469], ["Si", "1a", 0.2884, 0, 0.184], ["Si", "1a", 0.2908, 0, 0.0526], ["Si", "1a", 0.2966, 0, 0.3097], ["Si", "1a", 0.2981, 0, 0.5622], ["Si", "1a", 0.2985, 0, 0.8171], ["Si", "1b", 0.5392, 0.5, 0.5632], ["Si", "1b", 0.5398, 0.5, 0.3107], ["Si", "1b", 0.5352, 0.5, 0.0566], ["Si", "1b", 0.5397, 0.5, 0.8172], ["Si", "1b", 0.7886, 0.5, 0.6249], ["Si", "1b", 0.7898, 0.5, 0.8785], ["Si", "1b", 0.7972, 0.5, 0.3715], ["P", "1b", 0.7979, 0.5, 0.0002]], "relaxed_in": "r²SCAN", "before_relaxation": {"source": "a calculated one from the Open Quantum Materials Database", "space_group": "Pm", "cell": {"a": 5.567, "b": 3.948, "c": 31.107, "beta": 90.06}, "sites": [["Rh", "1a", 0, 0, 0], ["Ge", "1a", 0.0353, 0, 0.623], ["Ge", "1a", 0.046, 0, 0.8792], ["Ge", "1a", 0.0557, 0, 0.1192], ["Ge", "1a", 0.2851, 0, 0.4357], ["Ge", "1a", 0.2872, 0, 0.6887], ["Ge", "1b", 0.5384, 0.5, 0.1858], ["Ge", "1b", 0.5377, 0.5, 0.9399], ["Ge", "1b", 0.5476, 0.5, 0.4356], ["Ge", "1b", 0.5484, 0.5, 0.6876], ["Ge", "1b", 0.7902, 0.5, 0.1202], ["Ge", "1b", 0.7982, 0.5, 0.2503], ["Ge", "1b", 0.7982, 0.5, 0.5009], ["Ge", "1b", 0.8005, 0.5, 0.7531], ["Si", "1a", 0.0364, 0, 0.3719], ["Si", "1a", 0.0474, 0, 0.5003], ["Si", "1a", 0.05, 0, 0.2491], ["Si", "1a", 0.0506, 0, 0.7537], ["Si", "1a", 0.2832, 0, 0.9461], ["Si", "1a", 0.288, 0, 0.1858], ["Si", "1a", 0.2956, 0, 0.0526], ["Si", "1a", 0.2962, 0, 0.3115], ["Si", "1a", 0.2978, 0, 0.5612], ["Si", "1a", 0.3017, 0, 0.8153], ["Si", "1b", 0.5357, 0.5, 0.5625], ["Si", "1b", 0.5374, 0.5, 0.3125], ["Si", "1b", 0.5394, 0.5, 0.0567], ["Si", "1b", 0.542, 0.5, 0.8157], ["Si", "1b", 0.7866, 0.5, 0.6232], ["Si", "1b", 0.7933, 0.5, 0.8769], ["Si", "1b", 0.7965, 0.5, 0.3724], ["P", "1b", 0.8019, 0.5, 0.0001]]}}, "values": {"formation_energy_eV_per_atom": -0.013, "energy_above_hull_meV_per_atom": 59, "cohesive_energy_eV_per_atom": 4.34, "band_gap_eV": 0.0, "states_at_fermi_level_per_eV_per_atom": 0.05, "unenhanced_sommerfeld_coefficient_mJ_per_K2_per_mol_of_atoms": 0.11, "density_g_per_cm3": 3.86, "volume_Å3_per_atom": 20.91, "magnetic_order": "none", "dimensions_of_bonding": 3, "is_polar": true, "nearest_neighbours_Å": {"Rh–P": 2.24, "Si–P": 2.27, "Rh–Si": 2.28, "Si–Si": 2.34, "Ge–P": 2.35, "Ge–Si": 2.39}, "neighbours": {"Rh": "2 P at 2.24 Å and 2 Si at 2.28 and 2.30 Å [RhP₂Si₂, with angles of 91, 109, 110 and 122°]", "Ge1, Ge11, Ge12 and Ge13": "3 Si at 2.40 to 2.41 Å and 1 Ge at 2.45 to 2.46 Å", "Ge2": "4 Si (2 at 2.40, 1 at 2.42 and 1 at 2.43 Å) [tetrahedron]", "Ge3, Ge4 and Ge6": "2 Si at 2.40 to 2.43 Å and 2 Ge at 2.43 to 2.45 Å", "Ge5, Ge8, Ge9 and Ge10": "1 Si at 2.39 to 2.40 Å and 3 Ge at 2.43 to 2.46 Å", "Ge7": "1 P at 2.35 Å and 3 Si (1 at 2.39 and 2 at 2.42 Å) [GePSi₃ tetrahedron, angles 105 to 114°]", "Si1, Si9, Si10, Si11, Si12, Si14 and Si17": "3 Si at 2.34 to 2.38 Å and 1 Ge at 2.40 to 2.42 Å", "Si2, Si4, Si6, Si15 and Si16": "1 Si at 2.34 to 2.36 Å and 3 Ge at 2.39 to 2.41 Å", "Si3": "2 Si at 2.36 and 2.37 Å and 2 Ge at 2.40 Å", "Si5": "1 Rh at 2.28 Å and 3 Ge (2 at 2.42 and 1 at 2.43 Å)", "Si7": "1 Rh at 2.30 Å, 2 Si at 2.38 Å and 1 Ge at 2.43 Å", "Si8": "4 Si (2 at 2.37 and 2 at 2.38 Å) [tetrahedron]", "Si13": "1 P at 2.27 Å, 2 Si at 2.38 Å and 1 Ge at 2.39 Å", "P": "2 Rh at 2.24 Å, 1 Si at 2.27 Å and 1 Ge at 2.35 Å [PRh₂SiGe tetrahedron, angles 101 to 122°]"}, "shortest_distances_of_other_pairs_Å": {"Rh–Ge": 3.66, "Rh–Rh": 3.92}, "lowest_mixture_of_other_formulas": [{"formula": "Si", "share_of_atoms": 0.472}, {"formula": "Ge", "share_of_atoms": 0.406}, {"formula": "RhSi3P3", "space_group": "Cm", "share_of_atoms": 0.073, "formation_energy_eV_per_atom": -0.495, "structure_is_from": "our own calculations"}, {"formula": "Rh3Si4", "space_group": "Pnma", "share_of_atoms": 0.049, "formation_energy_eV_per_atom": -0.739, "structure_is_from": "the Materials Project"}], "energy_above_that_mixture_meV_per_atom": 59}, "notes_on_the_results": {"notes": ["The formation energy is relative to fcc Rh, diamond Ge, diamond Si and black P (measured enthalpies usually start from red P or else from white P, which lies higher).", "No lower state came from starting with parallel or opposed spins."]}, "run_times": {"relaxation_and_ground_state": ["The learned potential PET-MAD, first guess at the structure, which DFT may not use (32 atoms): 11 s on 4 vCPUs (AMD EPYC).", "r²SCAN single point, 14 runs: from 17 s (32 atoms, 56 k-points, light settings) to 99 s (64 atoms, 60 k-points, spin-polarised, light settings) on 16 vCPUs (AMD EPYC), summing to 8.6 min.", "r²SCAN relaxation (32 atoms, 60 k-points, 7 steps): 49 s on 16 vCPUs (AMD EPYC).", "r²SCAN single point with band energies (32 atoms, 70 k-points, bands at 123 k-points): 85 s on 16 vCPUs (AMD EPYC).", "Together these used 2.9 vCPU-hours."]}}